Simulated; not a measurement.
{"formula": "Cs6H3IBr2", "space_group": "C2/m", "property": "band gap", "method": {"name": "HSE06, without phonons or spin–orbit coupling, but for the values that name the coupling", "program": "dft"}, "notes": ["The change that spin–orbit coupling makes to the gap is from HSE06 made self-consistent with it.", "Coordinates of k are in the reciprocal axes of the conventional cell."], "structure": {"cell": {"a": 21.213, "b": 4.82, "c": 9.76, "beta": 104.16}, "sites": [["Cs", "4i", 0.1596, 0, 0.1006], ["Cs", "4i", 0.1794, 0, 0.5681], ["Cs", "4i", 0.4919, 0, 0.7851], ["H", "2a", 0, 0, 0], ["H", "4i", 0.3337, 0, 0.6705], ["I", "2c", 0, 0, 0.5], ["Br", "4i", 0.3334, 0, 0.1666]], "relaxed_in": "r²SCAN+rVV10", "starting_structure": "a calculated one from the Alexandria database"}, "values": {"band_gap_eV": 4.02, "gap_type": "indirect", "valence_top_at": "zone-boundary point k = (0.5, 0.5, −0.5)", "conduction_bottom_at": "zone-boundary point k = (1, 0, −0.5)", "least_direct_gap_eV": 4.09, "least_direct_gap_at": "zone-boundary point k = (1, 0, −0.5)", "band_gap_with_spin_orbit_eV": 4.01, "least_direct_gap_with_spin_orbit_eV": 4.08}, "ground_state": {"method": "r²SCAN+rVV10", "program": "dft", "energy_above_hull_meV_per_atom": 49, "band_gap_eV": 3.32, "band_gap_with_spin_orbit_eV": 3.31, "magnetic_order": "none"}, "notes_on_the_results": {"on_the_method": {"known_error": "In our tests on ten ionic halides to which it gave 4 to 6 eV, HSE06 was 1.1 to 2.6 eV narrower than the measured band gap."}}, "run_times": {"this_property": ["HSE06 single point with band energies, 2 runs (12 atoms): 9 s (10 k-points, bands at 2 k-points) and 17 s (15 k-points, bands at 7 k-points) on 16 vCPUs (Intel Xeon).", "HSE06+SOC single point with band energies (12 atoms, 10 k-points, bands at 2 k-points): 52 s on 16 vCPUs (Intel Xeon).", "Together these used 21 vCPU-minutes."]}}